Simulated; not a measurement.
{"formula": "Na2AuSb", "space_group": "Cmcm", "property": "point defect", "of": {"defect": "Ba on Au's site"}, "method": {"name": "r²SCAN+rVV10 supercell at one k-point, searched from several starting structures in PBEsol, corrected for its size, and set against HSE06's band edges", "program": "VASP 6.6.1, with our DFT code for the band edges and the permittivity, and pydefect 0.10.1 for the correction"}, "notes": ["Charges from +1 to −1 were calculated, in a supercell of 48 atoms whose images lie 10.9 Å apart. There, at one mean-value k-point, away from Γ, VASP relaxed twelve defect structures with PBEsol, and then, with r²SCAN+rVV10, the best at each charge that the defect held. A relaxation stops, often at its first step in the second functional, once it is predicted to gain under 4 meV more in the first or 8 meV in the second, and that gain is counted. One that runs out of steps may have up to 50 meV left. The size correction (after Kumagai and Oba) uses a static permittivity of 11 to 29 by axis.", "Only the nearest neighbours are listed, so longer bonds may be left out.", "The remaining notes are on the crystal's structure and ground state.", "Without spin–orbit coupling, a narrow gap in r²SCAN+rVV10 of a compound of Sb, Te, Hg or Tl can be too wide as well as too narrow.", "With spin–orbit coupling a gap in r²SCAN+rVV10 is usually too narrow, so it needn't be nearer the real one than the gap without."], "caution": "Some of these results are doubtful; see the notes after them.", "structure": {"cell": {"a": 9.181, "b": 7.519, "c": 5.82}, "sites": [["Na", "8g", 0.1784, 0.3365, 0.25], ["Au", "4a", 0, 0, 0], ["Sb", "4c", 0, 0.7019, 0.25]], "relaxed_in": "r²SCAN+rVV10", "starting_structure": "a measured one from the Crystallography Open Database"}, "values": {"host_band_gap_eV": 0.67, "stable_charges": [1, 0], "further_charges_may_be_stable": true, "transition_levels": [{"charges": "+1/0", "above_valence_band_eV": 0.66, "below_conduction_band_eV": 0.01, "kind": "shallow donor"}], "formation_energy_with_fermi_level_at_valence_band_top_eV": {"+1": 1.77, "0": 2.43}, "formation_energy_with_fermi_level_in_mid_gap_eV": 2.11, "growth_for_these_energies": {"favours_the_defect": "most", "chemical_potentials_from_elements_at_0_K_eV": {"Ba": -2.09, "Au": -0.26}, "in_equilibrium_with": ["solid NaAu₂ from the Materials Project", "solid Na₃Sb from the Materials Project", "solid BaAuSb from the Materials Project"]}}, "ground_state": {"method": "r²SCAN+rVV10", "program": "our DFT code", "energy_above_hull_meV_per_atom": 0, "magnetic_order": "none"}, "notes_on_the_results": {"notes": ["Aligned by the mean electrostatic potential, HSE06's valence-band top lies 0.19 eV below r²SCAN+rVV10's, and its conduction-band bottom 0.02 eV below r²SCAN+rVV10's, whose gap is 0.49 eV with the supercell's settings. These values leave out spin–orbit coupling, which narrows the ground state's gap by 0.15 eV. Unless it is said below, a deep level stays put while those edges move, so its depth changes by that edge's shift.", "The level (+1/0) is shallow: no deeper state of its electron was found by a search that began in PBEsol, and a hydrogen-like model with a calculated band mass of 0.25 free-electron masses binds it by under 0.01 eV.", "At a charge of +1, it has 4 Na at 3.12 to 3.63 Å, 2 Au at 3.25 to 3.43 Å and 4 Sb at 3.28 to 3.68 Å, where Au had 2 Sb at 2.67 Å, 2 Au at 2.91 Å and 2 Na at 3.35 Å, and lies 1.6 Å off the site, and 2 Na atoms have moved 0.8 to 1.0 Å away from the defect's site.", "At a charge of −1 the extra electrons spread widely from each of the search's usual starting structures that settled in PBEsol, whose conduction band lies too low. So four distorted starting structures were relaxed again at a k-point where that band lies 0.23 eV higher. None gave a settled structure with those electrons localised in the gap. A DX centre isn't ruled out.", "With the Fermi level at the valence-band top, the formation energy is 4.56 eV at a charge of −1. By these runs that charge is never stable, and in a larger cell the defect may not keep it.", "The supercell's shape and volume were held, and the strain around this Ba reaches its images, so the formation energies may be too high or too low."], "on_the_method": {"known_error": "Twenty donors' levels were 0.15 eV from measured ones on average, but the seven deeper than 0.1 eV were 0.4 off and the worst 1.4; formation energies were 0.5 eV off for Schottky and Frenkel pairs, nearly all in halides, and a like calculation of neutral oxygen vacancies was 0.8 eV off."}}, "run_times": {"this_property": ["Our DFT code, r²SCAN single point, 2 runs (8 atoms): 9 s (48 k-points) and 17 s (192 k-points) on 4 vCPUs (Intel Xeon).", "Our DFT code, r²SCAN single point with band energies, 2 runs (8 atoms, 120 k-points): 19 s (bands at 64 k-points) and 23 s (bands at 118 k-points) on 4 vCPUs (AMD EPYC).", "Our DFT code, HSE06 single point with band energies (8 atoms, 105 k-points, bands at 7 k-points): 1.9 min on 16 vCPUs (AMD EPYC).", "Our DFT code, r²SCAN single point with band energies (8 atoms, 108 k-points, bands at 4 k-points): 11 s on 4 vCPUs (AMD EPYC).", "Our DFT code, r²SCAN DFPT Γ-point phonons, permittivity and Born charges with their ground state (8 atoms, 192 k-points, 1,200-point k-mesh for the density and further k-points of its own for the field's response): 1.8 min on 16 vCPUs (AMD EPYC).", "pydefect, finite-size charge corrections, 10 runs: 2 to 3 s each on 4 vCPUs (Intel Xeon), summing to 25 s.", "Its runs, timed or not, include those on the perfect crystal, and any on an element, but not those behind its hull of competing phases."]}}